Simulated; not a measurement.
{"formula": "CaBi4O9", "space_group": "P2/c", "property": "Seebeck coefficient against doping and temperature", "of": {"carriers": "holes"}, "method": {"name": "Boltzmann equation at a constant relaxation time, on r²SCAN's bands with spin–orbit coupling", "program": "The DFT code and BoltzTraP2 26.3.1", "known_error": "In our only tests with gaps over 1 eV in r²SCAN, on three oxides and TiCoSb, whose gaps reach 2.2 eV, it fell short of all 14 measured coefficients, typically by a third. Our checks add no k-points between the lines that a note describes, so a value can occasionally be off by several times what they show, above all where many bands cross near an edge, as in a supercell."}, "notes": ["Each mass is that of one parabolic band with as many holes and the same conductivity or Seebeck coefficient.", "The values without an axis are for grains of all orientations side by side. In so low a symmetry the axes are the conductivity's principal ones, which are found anew at each doping and temperature.", "While one sign of carrier conducts, the coefficient depends on how the relaxation time changes with energy, and not on its length. The second set of values has scattering in proportion to the density of states, which in doped crystals missed measurements by more, nearly always falling short, and sometimes had the wrong sign.", "Doping only moves the Fermi level in the static crystal's bands, which is crude at 10²¹ per cm³. Phonon drag and polarons are left out, and whether the crystal can be so doped or so heated isn't calculated.", "The remaining notes are on the crystal's structure and ground state.", "The gap in r²SCAN is typically 20 to 30% too narrow, by our tests."], "caution": "Some of these results are doubtful; see the notes after them.", "structure": {"cell": {"a": 8.248, "b": 5.712, "c": 11.406, "beta": 129.98}, "sites": [["Ca", "2e", 0, 0.2399, 0.25], ["Bi", "4g", 0.202, 0.2992, 0.0497], ["Bi", "4g", 0.3882, 0.2491, 0.8541], ["O", "2f", 0.5, 0.4274, 0.25], ["O", "4g", 0.1062, 0.4219, 0.6372], ["O", "4g", 0.1792, 0.0747, 0.1744], ["O", "4g", 0.2694, 0.047, 0.9523], ["O", "4g", 0.2896, 0.4846, 0.4449]], "relaxed_in": "r²SCAN", "starting_structure": "a calculated one from the Materials Project"}, "values": {"net_doping_per_cm3": [1e+18, 1e+19, 1e+20, 1e+21], "seebeck_coefficient_microvolt_per_K": {"300 K": [658, 461, 268, 99], "600 K": [739, 540, 343, 152], "900 K": [754, 580, 382, 187]}, "seebeck_coefficient_with_scattering_by_density_of_states_microvolt_per_K": {"300 K": [583, 386, 198, 66], "600 K": [685, 487, 292, 113], "900 K": [657, 537, 341, 151]}, "seebeck_coefficient_by_axis_microvolt_per_K": {"best conducting": {"300 K": [676, 478, 283, 108], "600 K": [751, 553, 355, 161], "900 K": [765, 588, 390, 193]}, "second": {"300 K": [657, 460, 268, 97], "600 K": [730, 532, 334, 139], "900 K": [753, 566, 368, 170]}, "third": {"300 K": [595, 397, 201, 22], "600 K": [689, 490, 295, 132], "900 K": [672, 581, 386, 218]}}, "conductivity_over_relaxation_time_1e18_per_ohm_m_s": {"300 K": [0.011, 0.11, 1.0, 8.8], "600 K": [0.0082, 0.082, 0.81, 7.1], "900 K": [0.0066, 0.065, 0.64, 5.8]}, "conductivity_over_relaxation_time_by_axis_1e18_per_ohm_m_s": {"best conducting": {"300 K": [0.016, 0.16, 1.6, 15], "600 K": [0.014, 0.14, 1.4, 13], "900 K": [0.012, 0.12, 1.1, 11]}, "second": {"300 K": [0.012, 0.12, 1.1, 9.8], "600 K": [0.0088, 0.088, 0.87, 7.5], "900 K": [0.0067, 0.066, 0.65, 5.7]}, "third": {"300 K": [0.0041, 0.04, 0.36, 1.5], "600 K": [0.0019, 0.019, 0.18, 1.2], "900 K": [0.0014, 0.013, 0.13, 1.1]}}, "undoped_seebeck_coefficient_microvolt_per_K": {"900 K": -272}, "undoped_seebeck_coefficient_with_scattering_by_density_of_states_microvolt_per_K": {"900 K": -626}, "undoped_seebeck_coefficient_by_axis_microvolt_per_K": {"best conducting": {"900 K": -211}, "second": {"900 K": -701}, "third": {"900 K": null}}, "undoped_conductivity_over_relaxation_time_1e18_per_ohm_m_s": {"900 K": 0.0016}, "undoped_conductivity_over_relaxation_time_by_axis_1e18_per_ohm_m_s": {"best conducting": {"900 K": 0.0026}, "second": {"900 K": 0.0011}, "third": {"900 K": 0.00098}}, "undoped_carriers_of_each_sign_per_cm3": {"900 K": 8.1e+16}, "fermi_level_below_the_valence_band_top_eV": {"300 K": [-0.13, -0.07, 0.0, 0.09], "600 K": [-0.32, -0.2, -0.08, 0.06], "900 K": [-0.54, -0.36, -0.18, 0.02]}, "conductivity_mass_in_electron_masses": {"300 K": [2.7, 2.7, 2.7, 3.2], "600 K": [3.4, 3.4, 3.5, 4.0], "900 K": [4.3, 4.3, 4.4, 4.9]}, "seebeck_mass_in_electron_masses": {"300 K": [3.6, 3.6, 3.6, 3.6], "600 K": [3.3, 3.3, 3.3, 3.1], "900 K": [3.0, 3.0, 3.0, 2.9]}, "highest_power_factor_over_relaxation_time_1e10_W_per_m_K2_s": {"300 K": 10, "600 K": 17, "900 K": 20}, "doping_at_that_power_factor_per_cm3": {"300 K": 4e+20, "600 K": 7e+20, "900 K": 1e+21}, "seebeck_coefficient_at_that_power_factor_microvolt_per_K": {"300 K": 154, "600 K": 180, "900 K": 187}, "gap_of_these_bands_eV": 1.39}, "ground_state": {"method": "r²SCAN", "program": "dft", "energy_above_hull_meV_per_atom": 26, "magnetic_order": "none"}, "notes_on_the_results": {"notes": ["The undoped crystal's own electrons and holes change the coefficient by 10 μV/K or more up to 10¹⁸ per cm³ at 900 K, and the second set's often at heavier doping and lower temperature too. Those values hang on the gap, and on giving electrons and holes the same relaxation time. r²SCAN usually makes a gap too narrow. HSE06 gives these bands a gap of 2.13 eV.", "The bands have a gap of 1.39 eV, against a gap of 1.44 eV without spin–orbit coupling.", "Within 0.3 eV of their top, the valence bands have maxima at the zone-boundary point k = (0, 0.5, 0) (one valley), at the zone-boundary point k = (0, 0.5, 0) (one valley, 0.03 eV lower) and at the zone-boundary point k = (0.5, 0.5, −0.5) (one valley, 0.23 eV lower). Here k is in the reciprocal axes of the conventional cell. Valleys with a barrier of under 15 meV between them count as one. Where two bands cross, the interpolation can make the crossing look like a valley.", "The sums count the calculated bands' states within 1.2 eV of the band edges, with BoltzTraP2's limit on the Fermi function's argument (fd._FD_XMAX) set to 60. For the second set, our script finds the mean squared velocity at each energy in bins of 0.005 meV, on up to eight randomly shifted k-meshes.", "BoltzTraP2 interpolated the bands from 987 k-points that symmetry leaves distinct, and misses further points near the edges by about 1 meV. The crystal's lattice planes lie up to 8.7 Å apart, so each k-point near a band edge was put on a line of 16 across the zone, at right angles to those planes. As a check, the sums were repeated with lines of half as many, and with a Fourier series that is smoother from one line to the next, each time with other random shifts. That changes the given tables of Seebeck coefficients and conductivities by 1% or less, with a coefficient's size taken as at least 86 μV/K and at most 500. Any that it changes by over 5%, or doesn't give, is null, as is an axis's coefficient wherever its conductivity is. So is any mass or power factor that rests on one, or itself changes by over 10%, or whose best doping isn't settled.", "The undoped values hang on the gap, and the coefficient above all on the assumption that electrons and holes have the same relaxation time. At 900 K they hold only for a perfect crystal, since a real one's defects can outnumber so few carriers. At 300 and 600 K so few carriers cross the gap that they aren't given.", "The highest power factor is sought among the dopings of 10¹⁷ to 10²¹ per cm³ that give the coefficient the carriers' own sign, and leave the Fermi level within 0.5 eV of the gap. At 900 K it is still rising at one of those limits."]}, "run_times": {"this_property": ["r²SCAN+SOC single point with band energies, 3 runs (28 atoms, 24 k-points): from 41 s (bands at 33 k-points) to 2.6 min (bands at 148 k-points) on 16 vCPUs (AMD EPYC), summing to 4.4 min.", "r²SCAN+SOC single point with band energies, 5 runs (28 atoms, 24 k-points, bands at 161 k-points): 2.4 to 18 min each on 16 vCPUs (Intel Xeon), summing to 36 min.", "BoltzTraP2, band interpolation and Boltzmann transport, 3 runs (28 atoms, 18 bands): from 11 s (501 irreducible k-points) to 13 s (987 irreducible k-points) on 4 vCPUs (AMD EPYC), summing to 36 s.", "BoltzTraP2, band interpolation and search for valleys (28 atoms, 18 bands, 188 irreducible k-points): 2 s on 4 vCPUs (AMD EPYC).", "Together these used 11 vCPU-hours."]}}